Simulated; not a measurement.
{"formula": "NbO2", "space_group": "I4_1/a", "property": "relaxed structure and ground state", "method": {"name": "r²SCAN+rVV10", "program": "dft", "in_general": "The crystal is relaxed with density functional theory in a plane-wave PAW code, using r²SCAN+rVV10, with spin. That is r²SCAN, a meta-GGA functional, with the nonlocal rVV10 term for dispersion forces. DFT starts from a learned potential's guess (PET-MAD or PET-OMat) where that lies near the starting structure, and from the starting structure too where the guess goes far. A few collinear magnetic orders are tried wherever a moment survives, and the relaxation keeps the starting symmetry unless such an order lowers it. All this is at 0 K, for perfectly ordered crystals, without zero-point energy, spin–orbit coupling or a Hubbard U."}, "structure": {"origin_choice": 2, "cell": {"a": 13.692, "c": 5.984}, "sites": [["Nb", "16f", 0.1138, 0.1242, 0.4736], ["Nb", "16f", 0.1252, 0.3843, 0.2209], ["O", "16f", 0.0126, 0.3741, -0.0108], ["O", "16f", 0.0263, 0.3758, 0.5037], ["O", "16f", 0.125, 0.024, 0.7484], ["O", "16f", 0.1251, 0.0126, 0.2572]], "relaxed_in": "r²SCAN+rVV10", "starting_structure": "a measured one from the Crystallography Open Database", "before_relaxation": {"space_group": "I4_1/a", "origin_choice": 2, "cell": {"a": 13.7, "c": 5.987}, "sites": [["Nb", "16f", 0.118, 0.125, 0.483], ["Nb", "16f", 0.125, 0.383, 0.234], ["O", "16f", 0.014, 0.37, 0.001], ["O", "16f", 0.029, 0.375, 0.501], ["O", "16f", 0.124, 0.03, 0.743], ["O", "16f", 0.132, 0.016, 0.253]]}}, "values": {"volume_Å3_per_atom": 11.68, "density_g_per_cm3": 5.92, "formation_energy_eV_per_atom": -2.835, "cohesive_energy_eV_per_atom": 6.99, "band_gap_eV": 0.7, "least_direct_gap_eV": 0.79, "magnetic_order": "none"}, "measured": ["Measured at an unlisted temperature: a = 13.700 Å and c = 5.987 Å (Arkiv foer Kemi 19, 435, 1962; COD 1538349). The relaxed volume is 0.2% smaller. In the measured cell, the relaxed fractional coordinates put every atom within 0.11 Å of its measured place."], "notes_on_the_results": {"notes": ["Relaxed NbO₂: space group I4_1/a, 48 atoms in the primitive cell, 11.68 Å³ per atom, 5.92 g/cm³", "Neighbours: Nb1 has 6 O at 1.93 to 2.15 Å and 1 Nb at 2.67 Å [NbO₆ octahedron, uneven bonds, angles 79 to 100°]. Nb2 has 6 O at 1.92 to 2.18 Å and 1 Nb at 2.67 Å [NbO₆ octahedron, uneven bonds, angles 78 to 97°]. O1 has 3 Nb (1 at 2.01, 1 at 2.03 and 1 at 2.08 Å). O2 has 3 Nb (1 at 1.93, 1 at 2.13 and 1 at 2.17 Å). O3 has 3 Nb (1 at 1.92, 1 at 2.15 and 1 at 2.18 Å). O4 has 3 Nb (1 at 2.01, 1 at 2.05 and 1 at 2.06 Å).", "Formation energy: −2.835 eV per atom, from bcc Nb (space group Im-3m) and O₂ molecules.", "Cohesive energy: 6.99 eV per atom, from free atoms. The elements' own are Nb 6.77, O 2.85. The calculated values leave out spin–orbit coupling, which lowers the cohesive energy of this crystal by 0.02 eV per atom, to 6.97. That estimate has only the changes in the elements' own cohesive energies.", "Magnetism: no moments. No lower state came from starting with parallel or opposed spins.", "Band gap (r²SCAN+rVV10): 0.70 eV, indirect, from a point near k = (0, 0, 0.52) to Γ. The least direct gap is 0.79 eV, at Γ. Here k is in the reciprocal axes of the conventional cell."]}, "run_times": {"this_calculation": ["The learned potential PET-MAD, first guess at the structure, which DFT may not use (48 atoms): 16 s on 4 vCPUs (Intel Xeon).", "r²SCAN+rVV10 single point, 5 runs (48 atoms): from 8 s (24 k-points, light settings) to 81 s (24 k-points, spin-polarised) on 16 vCPUs, summing to 3.2 min.", "r²SCAN+rVV10 relaxation (48 atoms, 45 k-points, 10 steps): 93 s on 16 vCPUs (AMD EPYC).", "r²SCAN+rVV10 single point with band energies, 2 runs (48 atoms, 48 k-points): 26 s (bands at 9 k-points) and 45 s (bands at 35 k-points) on 16 vCPUs.", "Together these used 96 vCPU-minutes."]}}